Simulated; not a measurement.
{"formula": "Eu(NH3)2Br2", "space_group": "C2/m", "property": "magnetocrystalline anisotropy and orbital moments", "method": {"name": "r²SCAN with spin–orbit coupling, in the projected form, by second variation, and then self-consistently", "program": "dft", "known_error": "On insulators of Gd and Eu in our tests, the results that passed our checks missed the measured anisotropy by up to 0.4 meV for each such atom. r²SCAN has no unique form for spins that can tilt. On 60 random magnets with small cells, in the DFT code but with older PAW data and coarser k-meshes, the spin–orbit part in its multicollinear form, which we trust less, differed from the projected form's by a median of 21%, and had the other sign for 6."}, "notes": ["These values belong to the calculated collinear order, which may well not be the real one, and another order would have others.", "A half-filled f shell has next to no orbital moment, so its own anisotropy is small. In our tests on gadolinium and on compounds of it and of europium, the results that passed our checks missed the measured anisotropy by up to 0.4 meV for each such atom in insulators, in r²SCAN, and by up to 1.8 in metals, in PBEsol. Semilocal functionals put europium's filled f levels too high, so where they come near the Fermi level the miss can be larger. In our tests on its compounds they mostly came so near that no result passed them.", "The anisotropy is for 0 K, and includes the dipolar energy.", "The remaining notes are on the crystal's structure and ground state.", "r²SCAN can make the volume of a compound of divalent Eu 5% too small.", "r²SCAN puts europium's filled 4f states too high, so the real gap may be much wider than r²SCAN's.", "r²SCAN+rVV10 can choose the wrong magnetic order, or give one to a crystal that really has none."], "caution": "Some of these results are doubtful; see the notes after them.", "values": {"anisotropy_constant_MJ_per_m3": 0.31, "anisotropy_energy_meV_per_magnetic_atom": 0.35, "easy_axis": "[0.38 0 1]", "hard_axis": "[−0.56 0 1]", "direction_is_clear_of_the_known_error": false, "spin_magnetisation_T": 0.45}, "structure": {"cell": {"a": 13.477, "b": 4.442, "c": 6.116, "beta": 97.37}, "sites": [["Eu", "2a", 0, 0, 0], ["N", "4i", 0.1376, 0, 0.3461], ["H", "4i", 0.2066, 0, 0.2943], ["H", "8j", 0.1351, 0.1817, 0.447], ["Br", "4i", 0.3872, 0, 0.1916]], "relaxed_in": "r²SCAN+rVV10", "starting_structure": "a guess, made by putting other elements into another crystal's structure, and relaxing or resizing it with learned potentials"}, "ground_state": {"method": "r²SCAN+rVV10", "program": "dft", "energy_above_hull_meV_per_atom": 0, "magnetic_order": "ferromagnetic", "kind_of_order_is_decided_in_this_method": false}, "notes_on_the_results": {"notes": ["Spin–orbit coupling is added to the collinear state by second variation, and then self-consistently. In r²SCAN the spin moments within atomic spheres are Eu 6.81 μB. Without spin–orbit coupling, and on a rough k-mesh, the gap is about 0.8 eV. With the coupling, the narrowest in the self-consistent runs is 0.49 eV.", "The easiest direction comes out as [0.38 0 1]. Spins along b cost 0.352 meV per magnetic atom more, and along [−0.56 0 1], the hardest, 0.378. The barrier between the first two is K = 0.311 MJ/m³. K is less than semilocal functionals can miss by for half-filled f shells, so which direction is easier isn't settled.", "In meV per magnetic atom, the energy along b less that along [0.38 0 1] is made of +0.41 from spin–orbit coupling in second variation, +0.01 from making it self-consistent and −0.06 from the dipolar fields between the atoms (without a sample's shape). Half the change in each element's spin–orbit energy is Eu +0.42, N +0.00, H +0.00, Br +0.02. That splits what two elements cause together equally between them, and would add up to the first part if second order were exact.", "Orbital moments projected on orthogonalised (Löwdin) atomic orbitals are all under 0.002 μB.", "The anisotropy field 2|K|/M would be 1.74 T and the hardness 1.39, but no field, magnetic hardness or energy product is given as a value, since K's sign isn't settled.", "The dipolar part is summed over the spin density of the run without spin–orbit coupling. It leaves out each atom's field on itself, taking an atom to be all the points that lie nearest to it. With touching spheres as the atoms, it would be −0.07 meV per magnetic atom, in place of −0.06.", "In its projected form, r²SCAN sees the spin density only along the direction that is being tested, so a tilt of the spins away from that direction has no exchange field.", "The finest k-mesh has 800 points, with a smearing of 0.05 eV. The directions are compared by their free energies at that smearing. The PAW data and the cutoff, of 561 eV, are the defaults of the DFT code.", "The remaining notes are on the crystal's structure and ground state.", "The magnetic order is undecided, since the lowest states are too close to rank with confidence.", "The gap depends on the order: in r²SCAN+rVV10 and on the same k-points, another state, with opposed spins and no net moment, has a gap that is 0.07 eV wider."]}, "run_times": {"this_property": ["r²SCAN single point (11 atoms, 100 k-points, spin-polarised): 9 s on 8 vCPUs (Intel Xeon).", "NumPy and SciPy, dipolar sum over the spin density: 4 s on 8 vCPUs (Intel Xeon).", "r²SCAN single point with force-theorem magnetic anisotropy, continued from the converged state, 2 runs (11 atoms, 100 k-points, spin-polarised): 19 s and 52 s (800-point k-mesh for the non-self-consistent bands) on 8 vCPUs (Intel Xeon).", "r²SCAN+SOC single point, 4 runs (11 atoms, 800 k-points, non-collinear): 77 to 92 s each on 8 vCPUs (Intel Xeon), summing to 5.6 min.", "Together these used 56 vCPU-minutes."]}}